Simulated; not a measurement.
{"formula": "BaAg2SnTeS3", "space_group": "P1", "property": "Seebeck coefficient against doping and temperature", "of": {"carriers": "holes"}, "method": {"name": "Boltzmann equation at a constant relaxation time, on HSE06's bands with spin–orbit coupling, as our own script fitted them to its levels and r²SCAN's", "program": "The DFT code and BoltzTraP2 26.3.1", "known_error": "In our tests on 16 doped crystals with gaps under 1 eV in r²SCAN, it missed 66 measured coefficients by 20 μV/K in the median, and nine in ten by under 70."}, "notes": ["Each mass is that of one parabolic band with as many holes and the same conductivity or Seebeck coefficient.", "The values without an axis are for grains of all orientations side by side. In so low a symmetry the axes are the conductivity's principal ones, which are found anew at each doping and temperature.", "While one sign of carrier conducts, the coefficient depends on how the relaxation time changes with energy, and not on its length. The second set of values has scattering in proportion to the density of states, which in doped crystals missed measurements by more, nearly always falling short, and sometimes had the wrong sign.", "The highest power factor is sought among the dopings of 10¹⁷ to 10²¹ per cm³ that give the coefficient the carriers' own sign, and leave the Fermi level within 0.5 eV of the gap.", "Doping only moves the Fermi level in the static crystal's bands, which is crude at 10²¹ per cm³. Phonon drag and polarons are left out, and whether the crystal can be so doped or so heated isn't calculated.", "The remaining notes are on the crystal's structure and ground state.", "r²SCAN+rVV10 puts Cu's and Ag's filled d levels too high, so such a compound's gap is typically 0.6 to 1.1 eV too narrow, and can close."], "caution": "Some of these results are doubtful; see the notes after them.", "structure": {"cell": {"a": 6.389, "b": 6.461, "c": 6.669, "alpha": 112.55, "beta": 114.4, "gamma": 99.25}, "sites": [["Ag", "1a", 0, 0, 0], ["Ag", "1a", 0.3959, 0.3337, 0.018], ["Ba", "1a", 0.2113, 0.6538, 0.5408], ["Sn", "1a", 0.661, 0.1116, 0.4729], ["Te", "1a", 0.0372, 0.5102, 0.9189], ["S", "1a", 0.2908, 0.143, 0.4709], ["S", "1a", 0.6545, 0.1035, 0.1055], ["S", "1a", 0.7195, 0.7677, 0.5132]], "relaxed_in": "r²SCAN+rVV10", "starting_structure": "a calculated one from the Open Quantum Materials Database"}, "values": {"net_doping_per_cm3": [1e+18, 1e+19, 1e+20, 1e+21], "seebeck_coefficient_microvolt_per_K": {"300 K": [396, 206, 67, null], "600 K": [489, 294, 123, null], "900 K": [545, 349, 167, null]}, "seebeck_coefficient_with_scattering_by_density_of_states_microvolt_per_K": {"300 K": [348, 162, 39, null], "600 K": [436, 242, 79, null], "900 K": [487, 291, 112, null]}, "seebeck_coefficient_by_axis_microvolt_per_K": {"best conducting": {"300 K": [396, 207, 67, null], "600 K": [490, 294, 123, null], "900 K": [545, 349, 167, null]}, "second": {"300 K": [396, 207, 68, null], "600 K": [490, 295, 124, null], "900 K": [548, 351, 170, null]}, "third": {"300 K": [395, 205, 65, null], "600 K": [487, 292, 120, null], "900 K": [541, 345, 162, null]}}, "conductivity_over_relaxation_time_1e18_per_ohm_m_s": {"300 K": [0.064, 0.63, 5.8, null], "600 K": [0.06, 0.6, 5.6, null], "900 K": [0.057, 0.56, 5.3, null]}, "conductivity_over_relaxation_time_by_axis_1e18_per_ohm_m_s": {"best conducting": {"300 K": [0.1, 0.98, 9.1, null], "600 K": [0.094, 0.93, 8.8, null], "900 K": [0.089, 0.88, 8.3, null]}, "second": {"300 K": [0.06, 0.6, 5.5, null], "600 K": [0.057, 0.57, 5.4, null], "900 K": [0.054, 0.54, 5.1, null]}, "third": {"300 K": [0.032, 0.32, 2.8, null], "600 K": [0.03, 0.29, 2.7, null], "900 K": [0.028, 0.27, 2.6, null]}}, "undoped_seebeck_coefficient_microvolt_per_K": {"600 K": -150, "900 K": 48}, "undoped_seebeck_coefficient_with_scattering_by_density_of_states_microvolt_per_K": {"600 K": -427, "900 K": -46}, "undoped_seebeck_coefficient_by_axis_microvolt_per_K": {"best conducting": {"600 K": -78, "900 K": 124}, "second": {"600 K": -133, "900 K": 46}, "third": {"600 K": -340, "900 K": -127}}, "undoped_conductivity_over_relaxation_time_1e18_per_ohm_m_s": {"600 K": 8.4e-06, "900 K": 0.0011}, "undoped_conductivity_over_relaxation_time_by_axis_1e18_per_ohm_m_s": {"best conducting": {"600 K": 1.1e-05, "900 K": 0.0015}, "second": {"600 K": 8.6e-06, "900 K": 0.0011}, "third": {"600 K": 5e-06, "900 K": 0.00065}}, "undoped_carriers_of_each_sign_per_cm3": {"600 K": 61000000000000.0, "900 K": 1e+16}, "fermi_level_below_the_valence_band_top_eV": {"300 K": [-0.05, 0.02, 0.15, null], "600 K": [-0.16, -0.04, 0.14, null], "900 K": [-0.3, -0.12, 0.11, null]}, "conductivity_mass_in_electron_masses": {"300 K": [0.44, 0.45, 0.48, null], "600 K": [0.47, 0.47, 0.5, null], "900 K": [0.5, 0.5, 0.53, null]}, "seebeck_mass_in_electron_masses": {"300 K": [0.47, 0.47, 0.49, null], "600 K": [0.48, 0.49, 0.5, null], "900 K": [0.5, 0.5, 0.52, null]}, "highest_power_factor_over_relaxation_time_1e10_W_per_m_K2_s": {"300 K": 3.1, "600 K": 8.6, "900 K": 15}, "doping_at_that_power_factor_per_cm3": {"300 K": 3e+19, "600 K": 8e+19, "900 K": 2e+20}, "seebeck_coefficient_at_that_power_factor_microvolt_per_K": {"300 K": 128, "600 K": 135, "900 K": 135}, "gap_of_these_bands_eV": 1.31}, "ground_state": {"method": "r²SCAN+rVV10", "program": "dft", "energy_above_hull_meV_per_atom": 56, "magnetic_order": "none"}, "notes_on_the_results": {"notes": ["The bands are r²SCAN's, corrected by a fit to HSE06's own levels at 44 k-points. Near the edges the fit misses a point that is left out of it by about 3 meV, on average.", "The bands have a gap of 1.31 eV, against a gap of 0.82 eV in r²SCAN with spin–orbit coupling.", "Within 0.3 eV of their top, the valence bands have maxima at the zone-boundary point k = (0.5, 0.5, −0.5) (one valley). Here k is in the reciprocal axes of the conventional cell. Valleys with a barrier of under 15 meV between them count as one. Where two bands cross, the interpolation can make the crossing look like a valley.", "The sums count the calculated bands' states within 1.2 eV of the band edges, with BoltzTraP2's limit on the Fermi function's argument (fd._FD_XMAX) set to 60. For the second set, our script finds the mean squared velocity at each energy in bins of 0.005 meV, on up to eight randomly shifted k-meshes.", "BoltzTraP2 interpolated the bands from 366 k-points that symmetry leaves distinct, and misses further points near the edges by about 1 meV. As a check, the sums were repeated with those further points in the interpolation, with other random shifts. That changes the given tables of Seebeck coefficients and conductivities by 7% or less, with a coefficient's size taken as at least 86 μV/K and at most 500.", "The undoped values hang on the gap, and the coefficient above all on the assumption that electrons and holes have the same relaxation time. At 900 K the two sets disagree even in its sign, so the bands alone don't settle it. At 600 and 900 K they hold only for a perfect crystal, since a real one's defects can outnumber so few carriers. At 300 K so few carriers cross the gap that they aren't given.", "A null Seebeck coefficient at one doping is where the Fermi level would lie over 0.5 eV beyond the gap, which wasn't calculated."]}, "run_times": {"this_property": ["r²SCAN single point, 2 runs (8 atoms): 11 s (4×4×4 k-mesh) and 28 s (180 k-points) on 4 vCPUs (AMD EPYC).", "r²SCAN single point with band energies (8 atoms, 5×5×5 k-mesh, bands at 322 k-points): 27 s on 16 vCPUs (AMD EPYC).", "r²SCAN single point with band energies, 2 runs (8 atoms, 5×5×5 k-mesh): 20 s (bands at 15 k-points) and 21 s (bands at 30 k-points) on 4 vCPUs (AMD EPYC).", "r²SCAN+SOC single point with band energies, 6 runs (8 atoms, 100 k-points): from 19 s (bands at 4 k-points) to 2.1 min (bands at 152 k-points) on 16 vCPUs (Intel Xeon), summing to 5.5 min.", "Gaussian-process model of a hybrid's correction to the bands, 3 runs: 2 s each on 4 vCPUs (AMD EPYC), summing to 6 s.", "HSE06+SOC single point with band energies, 2 runs (8 atoms, 3×3×3 k-mesh, light settings): 2.2 min (bands at 18 k-points) and 2.6 min (bands at 12 k-points) on 16 vCPUs.", "BoltzTraP2, band interpolation and Boltzmann transport, 2 runs (8 atoms, 6 bands): 17 s (366 irreducible k-points) and 19 s (402 irreducible k-points) on 4 vCPUs (Intel Xeon).", "BoltzTraP2, band interpolation and search for valleys (8 atoms, 6 bands, 366 irreducible k-points): 4 s on 4 vCPUs (AMD EPYC).", "Together these used 3.0 vCPU-hours."]}}